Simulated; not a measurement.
{"formula": "BaCa2Ag4", "space_group": "Immm", "property": "orbital make-up of the electronic states", "method": {"name": "r²SCAN, with Löwdin's projections of the states", "program": "our DFT code", "known_error": "In our tests on 61 crystals, our DFT code and VASP agreed within 0.05 eV on a centre and 1 point on a share nine times in ten, but another choice of orbitals often changes a share by 10 to 60% of itself, and typically moves a centre by 0.1 eV, or by 0.3 for an early metal's d and 0.7 for a metal's p."}, "notes": ["Our DFT code projects the states on free atoms' orbitals, made orthogonal by Löwdin's method, and our own script averages over energy, so counts and shares are approximate.", "A shell's centre is the mean energy of the middle 80% of its filled states, over all its element's atoms, and its marks are the means around their 10% and 90% points. Its count includes its share of the bonds, so a formally empty shell has one too.", "Energies are from the Fermi level, and states are counted down to −12 eV, or −17 for Ba 5p. A shell may have gaps between its marks, so its centre is a mean and needn't be a level. Weight in a distant band can pull a mark far out, and the centre too.", "Densities of states are of both spins, and are converged to about 5%, except beside narrow peaks and in dips. Those at the Fermi level are averaged over about 0.1 eV, so beside a steep edge they take in its tail.", "The empty d shells of Ba and Ca are projected on for the shares, and not for the counts.", "The d shells of Ba and Ca are wide enough to take in part of the neighbours' states, so their weight at the Fermi level can be too high.", "These states are calculated without spin–orbit coupling, which would split Ba 5p."], "caution": "Some of these results are doubtful; see the notes after them.", "values": {"filled_shells": {"Ba 5p": {"electrons_per_atom": 6.0, "centre_eV": -14.1, "lower_mark_eV": -14.3, "upper_mark_eV": -14.0}, "Ag 4d": {"electrons_per_atom": 9.9, "centre_eV": -5.0, "lower_mark_eV": -5.6, "upper_mark_eV": -4.3}}, "states_at_the_fermi_level_per_eV_per_atom": 0.43, "mean_states_per_eV_per_atom_in_ranges_from_the_fermi_level": {"−1.5 to 0 eV": 0.34, "−0.3 to 0 eV": 0.43, "0 to 0.3 eV": 0.46, "0 to 1.5 eV": 0.76}, "shares_at_the_fermi_level_percent": {"Ca 3d": 27, "Ba 5d": 20, "Ag 4d": 3, "the rest": 49}, "states_at_the_fermi_level_per_eV_per_atom_of_its_element": {"Ba 5d": 0.6, "Ca 3d": 0.41, "Ag 4d": 0.024}}, "structure": {"cell": {"a": 4.219, "b": 4.686, "c": 19.864}, "sites": [["Ba", "2a", 0, 0, 0], ["Ca", "4j", 0.5, 0, 0.311], ["Ag", "4i", 0, 0, 0.4282], ["Ag", "4j", 0.5, 0, 0.1512]], "relaxed_in": "r²SCAN", "starting_structure": "a calculated one from the Alexandria database"}, "ground_state": {"method": "r²SCAN", "program": "our DFT code", "energy_above_hull_meV_per_atom": 17, "magnetic_order": "none"}, "notes_on_the_results": {"notes": ["Within 1.5 eV of the Fermi level the density of states, per eV and atom and averaged over about 0.1 eV, is highest (1.03) at +1.30 eV. Within 1.5 eV of the Fermi level it is lowest (0.20) at −1.35 eV.", "The rest of the states lies in shells that aren't named, such as most elements' outer s, or in no orbital, as between the atoms. At the Fermi level it is so large that the named shells are a poor description. Most metals' empty p shells aren't projected on, so their neighbours' counts and shares take in part of that weight."]}, "run_times": {"this_property": ["Our DFT code, r²SCAN single point with density of states, 2 runs (7 atoms, 9×9×9 k-mesh, 16×16×16 k-mesh for the density of states): 39 to 42 s each on 16 vCPUs (AMD EPYC).", "Of these, the runs added for the analysis of the shells (methods run: r²SCAN) used 10 vCPU-minutes.", "Of these, the runs added for the analysis of the Fermi level (methods run: r²SCAN) used 11 vCPU-minutes.", "A calculation may also rest on runs that weren't added for it."]}}